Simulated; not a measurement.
{"material": "amorphous SiO₂/largely crystalline HfO₂ with an oxide layer of 75% Ba and 25% Po", "family": "dipole layers between amorphous silica and largely crystalline hafnia", "design": {"dopant": "Ba", "codopant": "Po", "share": 25}, "added_cations_1e14_per_cm2": {"Ba": 5.44, "Po": 1.81}, "method": "Learned potentials made this structure. NEP89 quenched the two films, and PET-MAD relaxed them, and then, with every mass set to 25 u, melted the middle of the stack at 5000 K, held it at 3200 K for 4.5 ps, cooled it to 1400 K in 9 ps and then to 100 K, and relaxed it. r²SCAN at 500 eV (PAW, Γ point, dipole correction) then relaxed it for up to 12 steps, towards 0.12 eV/Å. Atoms tagged 0 stayed where the potentials put them, and those tagged 2 moved as one body. The undoped stacks' and crystalline oxides' values were calculated beforehand in the DFT code, with the same PAW files. A threshold shift is the vacuum step of a blank, which is the same stack with a layer of HfO₂, less this stack's.", "check_against_measurements": "This method missed its check: for six elements, differences between mean shifts were 0.32 V off, where 0.25 was allowed and predicting no change gives 0.44. That supports a large change's direction, and not its size. The other quantities are unchecked. No measured shift was compared for Ba. No measured shift was compared for Po.", "limits": "There is no silicon channel, gate metal or fixed charge, and the layer was put at the interface by hand. The potentials have no explicit long-range electrostatics. PET-MAD's energies favour large dipoles more than r²SCAN's do, so it probably exaggerates differences between layers. The slab's free faces can set its gap. The melt's height is fixed by an assumed volume for each oxide, which the added thickness mostly repeats.", "note": "This is one small glass. Its step scatters from glass to glass by 0.6 to 1.2 V, depending on the layer, so only the mean of many is a prediction. A state's shares are as the DFT code divides it among the atoms, and another division would give other shares.", "zero_of_the_shifts": "The blank only adds HfO₂ to HfO₂, which should shift nothing, yet its vacuum step lies 0.26 ± 0.05 V from that of the stack with no layer, for an unknown cause. So the zero of these shifts is unsure by about that much, and those from the blank were mostly more negative than the measured ones.", "threshold_shift_of_all_cells_V": {"mean": -1.208, "standard_error": 0.083, "cells": 128, "mean_from_the_stack_with_no_layer": -0.944}, "r2SCAN": {"vacuum_step_hafnia_less_silica_eV": -1.287, "slab_gap_eV": 3.204, "highest_filled_state_shares": {"O": 0.93, "Si": 0.04, "Hf": 0.0, "Ba": 0.02, "Po": 0.0}, "lowest_empty_state_shares": {"O": 0.49, "Si": 0.0, "Hf": 0.06, "Ba": 0.04, "Po": 0.41}, "threshold_shift_V": -0.306, "largest_force_left_eV_per_angstrom": 0.308, "dopants": {"Ba": {"effective_coordination_number": 5.55, "oxygen_bond_angstrom": 2.697, "share_of_its_oxygens_on_Si": 0.23, "share_of_its_oxygens_on_Hf": 0.65}, "Po": {"effective_coordination_number": 3.36, "oxygen_bond_angstrom": 2.041, "share_of_its_oxygens_on_Si": 0.29, "share_of_its_oxygens_on_Hf": 0.29}}, "Si_O_Si_bridges": 46, "oxygens_on_one_Si": 4, "O_O_bonds": 0}, "structure_from_the_learned_potentials": {"cell_angstrom": [10.5, 10.5, 30.0], "elements": "O O O Si O O Si O O Si Si Si O O Si Si O Si O Si O Si Si Si O O Si O Si O O O Si Si O O Si O O Si O O Si O O O O O O O O O O Si O Si Si O O Si O O O O O O O O Si O O O O O O O Hf Hf Hf Hf Hf Hf O Hf O Hf O O O O Hf O Hf O O O Hf O O Hf O O O O O O Hf Hf O O O O Hf Hf O O O O O O O O O O Hf O O O O O Hf Hf Hf Hf O Hf O Hf O O O O O Hf O Ba Ba O O Ba Ba O Po O O O O O Ba Po O Ba", "tags": "100100001000001110111101111100100010100001000010111100110001100001110101211222212111111212221122221122111111212121212111212221212211222212121221111111111111111111", "positions_angstrom": [[1.428, 10.309, 12.962], [1.394, 6.51, 7.567], [8.62, 4.161, 5.31], [0.655, 6.294, 11.15], [8.257, 10.079, 8.85], [5.277, 7.773, 5.782], [3.845, 8.242, 6.35], [9.301, 0.424, 6.748], [5.0, 8.337, 10.308], [4.896, 7.31, 9.06], [1.675, 0.043, 8.935], [8.517, 4.153, 8.438], [9.757, 8.275, 7.481], [2.667, 0.768, 7.898], [8.535, 10.012, 10.471], [7.076, 2.24, 11.136], [5.777, 2.187, 12.121], [6.628, 7.547, 6.636], [4.454, 5.871, 9.701], [3.002, 0.07, 13.246], [4.081, 2.151, 10.095], [7.584, 7.731, 12.355], [4.367, 3.67, 6.352], [4.695, 8.194, 11.896], [10.062, 9.95, 10.966], [10.03, 5.109, 11.52], [8.454, 4.972, 11.258], [0.888, 7.052, 12.524], [2.022, 5.938, 6.185], [6.277, 7.185, 8.202], [7.865, 8.653, 11.055], [3.202, 4.806, 6.218], [3.911, 0.792, 6.888], [8.727, 9.536, 7.399], [6.55, 2.593, 9.646], [3.847, 7.892, 7.954], [0.757, 0.417, 11.57], [3.892, 2.138, 5.93], [4.679, 3.568, 7.942], [0.535, 7.675, 8.288], [0.061, 2.708, 6.479], [7.975, 3.472, 11.743], [7.195, 4.681, 5.98], [7.486, 8.92, 6.568], [1.434, 8.998, 8.532], [0.747, 5.16, 5.468], [8.571, 8.006, 13.595], [3.81, 9.864, 6.107], [0.152, 7.078, 9.784], [7.824, 0.824, 11.161], [6.044, 8.054, 12.784], [3.358, 1.591, 12.66], [7.202, 4.192, 7.518], [10.064, 4.243, 6.129], [7.616, 6.145, 11.963], [3.582, 5.517, 11.027], [5.148, 2.332, 8.87], [7.341, 6.294, 5.919], [0.371, 0.977, 8.734], [4.225, 2.501, 11.67], [2.006, 0.178, 10.497], [2.702, 7.331, 5.595], [9.688, 4.899, 7.581], [8.979, 2.593, 8.554], [5.714, 4.137, 5.502], [2.02, 5.489, 10.699], [3.976, 4.13, 11.814], [8.158, 5.032, 9.702], [9.943, 1.676, 7.603], [3.921, 6.741, 12.092], [5.21, 1.019, 7.884], [3.877, 9.445, 12.43], [9.965, 0.906, 24.69], [9.654, 7.925, 16.257], [0.884, 8.948, 18.595], [1.216, 3.299, 22.674], [2.968, 4.716, 23.156], [1.216, 2.054, 24.262], [8.221, 7.298, 24.265], [1.015, 3.83, 16.604], [6.468, 4.717, 23.155], [8.417, 2.422, 20.638], [5.302, 1.637, 17.241], [8.152, 5.743, 20.217], [1.866, 3.86, 18.699], [5.886, 0.744, 19.429], [6.882, 7.421, 20.289], [8.227, 8.548, 22.683], [8.07, 3.791, 19.376], [1.217, 5.827, 22.875], [9.968, 9.962, 23.168], [1.219, 8.548, 22.682], [1.052, 3.722, 20.513], [4.156, 6.827, 19.571], [9.972, 8.595, 24.645], [2.967, 8.597, 24.638], [8.217, 2.051, 24.26], [2.965, 3.349, 24.63], [0.812, 5.81, 17.153], [3.571, 2.717, 17.756], [9.966, 3.347, 24.636], [4.716, 0.578, 22.871], [10.066, 9.755, 21.05], [9.592, 7.323, 20.322], [6.398, 9.892, 21.016], [5.102, 9.472, 18.857], [4.88, 8.31, 20.514], [2.977, 5.831, 18.284], [4.719, 5.831, 22.867], [6.323, 2.172, 20.816], [6.465, 3.348, 24.626], [9.822, 2.897, 16.687], [2.965, 9.965, 23.164], [8.286, 9.008, 20.354], [2.972, 6.154, 24.684], [6.429, 4.851, 21.083], [8.219, 0.575, 22.876], [9.879, 4.693, 21.05], [7.944, 0.811, 19.413], [4.58, 4.363, 18.685], [2.967, 0.908, 24.686], [3.182, 4.253, 16.504], [1.215, 0.576, 22.877], [4.714, 3.304, 22.672], [6.466, 9.966, 23.164], [8.481, 6.072, 18.273], [6.469, 6.154, 24.683], [8.582, 8.864, 18.439], [8.223, 3.299, 22.674], [8.22, 5.828, 22.872], [10.178, 7.237, 18.124], [4.868, 3.644, 20.552], [4.715, 2.054, 24.256], [4.72, 7.301, 24.262], [9.968, 6.152, 24.688], [9.968, 4.714, 23.16], [10.414, 2.135, 20.236], [1.219, 7.299, 24.266], [4.129, 1.872, 19.593], [6.47, 8.596, 24.636], [2.977, 9.214, 20.901], [4.718, 8.553, 22.68], [6.464, 0.908, 24.684], [1.149, 8.387, 20.515], [7.576, 1.747, 15.263], [3.094, 9.537, 17.112], [6.702, 7.726, 17.102], [3.486, 7.045, 16.829], [0.245, 1.867, 11.837], [7.579, 3.9, 16.868], [9.67, 2.755, 13.789], [6.042, 9.713, 15.88], [9.898, 6.722, 14.593], [1.448, 6.603, 19.553], [3.405, 10.496, 14.783], [1.984, 1.82, 17.028], [2.978, 4.31, 21.082], [0.935, 4.373, 14.724], [9.998, 0.577, 17.766], [5.72, 1.012, 15.204], [8.414, 5.462, 14.985], [2.927, 5.91, 14.505]]}, "structure_after_r2SCAN": {"cell_angstrom": [10.5, 10.5, 30.0], "elements": "O O O Si O O Si O O Si Si Si O O Si Si O Si O Si O Si Si Si O O Si O Si O O O Si Si O O Si O O Si O O Si O O O O O O O O O O Si O Si Si O O Si O O O O O O O O Si O O O O O O O Hf Hf Hf Hf Hf Hf O Hf O Hf O O O O Hf O Hf O O O Hf O O Hf O O O O O O Hf Hf O O O O Hf Hf O O O O O O O O O O Hf O O O O O Hf Hf Hf Hf O Hf O Hf O O O O O Hf O Ba Ba O O Ba Ba O Po O O O O O Ba Po O Ba", "tags": "100100001000001110111101111100100010100001000010111100110001100001110101211222212111111212221122221122111111212121212111212221212211222212121221111111111111111111", "positions_angstrom": [[1.394, 10.364, 12.949], [1.394, 6.51, 7.567], [8.62, 4.161, 5.31], [0.614, 6.355, 11.095], [8.257, 10.079, 8.85], [5.277, 7.773, 5.782], [3.845, 8.242, 6.35], [9.301, 0.424, 6.748], [5.017, 8.364, 10.283], [4.896, 7.31, 9.06], [1.675, 0.043, 8.935], [8.517, 4.153, 8.438], [9.757, 8.275, 7.481], [2.667, 0.768, 7.898], [8.513, 10.058, 10.47], [7.097, 2.303, 11.155], [5.793, 2.247, 12.145], [6.628, 7.547, 6.636], [4.415, 5.898, 9.723], [2.982, 0.049, 13.254], [4.1, 2.087, 10.102], [7.592, 7.824, 12.36], [4.367, 3.67, 6.352], [4.705, 8.208, 11.856], [10.033, 10.039, 10.983], [10.03, 5.176, 11.555], [8.444, 5.024, 11.282], [0.755, 7.328, 12.337], [2.022, 5.938, 6.185], [6.277, 7.185, 8.202], [7.839, 8.694, 11.023], [3.202, 4.806, 6.218], [3.911, 0.792, 6.888], [8.727, 9.536, 7.399], [6.535, 2.652, 9.667], [3.847, 7.892, 7.954], [0.74, 0.5, 11.563], [3.892, 2.138, 5.93], [4.679, 3.568, 7.942], [0.535, 7.675, 8.288], [0.061, 2.708, 6.479], [8.004, 3.523, 11.773], [7.195, 4.681, 5.98], [7.486, 8.92, 6.568], [1.434, 8.998, 8.532], [0.747, 5.16, 5.468], [8.545, 8.243, 13.579], [3.81, 9.864, 6.107], [0.084, 7.054, 9.724], [7.789, 0.863, 11.142], [6.032, 8.113, 12.787], [3.404, 1.566, 12.695], [7.202, 4.192, 7.518], [10.064, 4.243, 6.129], [7.633, 6.226, 11.977], [3.568, 5.528, 11.071], [5.148, 2.332, 8.87], [7.341, 6.294, 5.919], [0.371, 0.977, 8.734], [4.231, 2.488, 11.665], [1.987, 0.194, 10.497], [2.702, 7.331, 5.595], [9.688, 4.899, 7.581], [8.979, 2.593, 8.554], [5.714, 4.137, 5.502], [1.998, 5.559, 10.76], [3.949, 4.1, 11.752], [8.187, 5.04, 9.712], [9.943, 1.676, 7.603], [3.958, 6.749, 12.11], [5.21, 1.019, 7.884], [3.795, 9.389, 12.403], [10.555, 1.896, 24.725], [9.964, 8.47, 16.179], [1.592, 9.603, 18.634], [1.805, 4.289, 22.709], [3.558, 5.706, 23.19], [1.805, 3.044, 24.297], [8.811, 8.288, 24.3], [1.692, 4.785, 16.564], [7.057, 5.708, 23.19], [9.063, 3.503, 20.7], [5.992, 2.665, 17.188], [8.681, 6.723, 20.218], [2.514, 4.737, 18.691], [6.583, 1.737, 19.507], [7.449, 8.428, 20.264], [8.817, 9.538, 22.718], [8.573, 4.763, 19.378], [1.807, 6.817, 22.91], [10.558, 10.953, 23.203], [1.809, 9.538, 22.717], [1.683, 5.018, 20.492], [4.578, 7.839, 19.786], [10.561, 9.585, 24.679], [3.557, 9.587, 24.673], [8.806, 3.042, 24.295], [3.555, 4.339, 24.665], [1.569, 6.797, 17.228], [4.271, 3.747, 17.745], [10.556, 4.338, 24.67], [5.306, 1.568, 22.906], [10.713, 10.674, 21.027], [10.153, 8.269, 20.3], [7.021, 10.888, 21.057], [5.757, 10.484, 18.896], [5.452, 9.33, 20.56], [3.594, 6.775, 18.394], [5.308, 6.821, 22.902], [6.963, 3.147, 20.908], [7.054, 4.338, 24.661], [10.552, 3.729, 16.717], [3.555, 10.955, 23.199], [8.908, 9.977, 20.35], [3.562, 7.144, 24.718], [7.004, 5.836, 21.123], [8.809, 1.565, 22.911], [10.33, 5.675, 21.106], [8.628, 1.824, 19.476], [5.193, 5.388, 18.749], [3.556, 1.898, 24.721], [3.832, 5.297, 16.513], [1.804, 1.566, 22.912], [5.304, 4.294, 22.706], [7.056, 10.956, 23.198], [8.998, 6.995, 18.266], [7.058, 7.144, 24.717], [9.273, 9.874, 18.419], [8.812, 4.289, 22.709], [8.809, 6.818, 22.906], [10.654, 8.158, 18.007], [5.484, 4.582, 20.606], [5.305, 3.044, 24.291], [5.31, 8.291, 24.296], [10.557, 7.143, 24.722], [10.558, 5.704, 23.194], [11.051, 3.32, 20.25], [1.808, 8.29, 24.301], [4.823, 2.864, 19.562], [7.059, 9.586, 24.67], [3.52, 10.178, 20.933], [5.308, 9.543, 22.714], [7.054, 1.898, 24.719], [1.733, 9.135, 20.584], [7.92, 2.732, 14.976], [3.719, 10.51, 17.257], [7.311, 8.784, 17.07], [4.278, 8.044, 17.066], [0.318, 1.99, 11.805], [8.236, 4.709, 16.858], [10.271, 3.352, 13.782], [6.481, 10.694, 15.723], [10.282, 7.313, 14.37], [1.964, 7.156, 19.874], [3.318, 10.308, 14.775], [2.769, 2.798, 16.897], [3.609, 5.282, 21.118], [1.474, 5.419, 14.727], [10.977, 1.653, 18.247], [6.137, 2.006, 15.169], [9.097, 5.775, 14.702], [3.351, 7.346, 14.82]]}, "run_times": ["melt and quench of 2 cells with the learned potential PET-MAD, 64 runs (162 atoms): 1,970 to 12,846 s each on 4 vCPUs (AMD EPYC, Intel Xeon).", "r²SCAN relaxation, 128 runs (162 atoms): 371 to 2,532 s each on 16 vCPUs (AMD EPYC, Intel Xeon).", "HSE06 single point, 4 runs (162 atoms): 584 to 1,464 s each on 16 vCPUs (AMD EPYC, Intel Xeon)."]}